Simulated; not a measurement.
{"formula": "Cd2Si2AsP3", "space_group": "C2", "property": "point defect", "of": {"defect": "Li on Cd's site"}, "method": {"name": "r²SCAN supercell at one k-point, searched from several starting structures in PBEsol, corrected for its size, and set against HSE06's band edges", "program": "VASP 6.6.1, with our DFT code for the band edges and the permittivity, and pydefect 0.10.1 for the correction", "known_error": "Twenty-four acceptors' levels were 0.26 eV from measured ones on average, and mostly too deep; formation energies were 0.5 eV off for Schottky and Frenkel pairs, nearly all in halides, and a like calculation of neutral oxygen vacancies was 0.8 eV off."}, "notes": ["Charges from +1 to −1 were calculated, in a supercell of 48 atoms whose images lie 10.5 Å apart. There, at one mean-value k-point, away from Γ, VASP relaxed ten defect structures with PBEsol, and then, with r²SCAN, the best at each charge that the defect held. A relaxation stops, often at its first step in the second functional, once it is predicted to gain under 4 meV more in the first or 8 meV in the second, and that gain is counted. One that runs out of steps may have up to 50 meV left. The size correction (after Kumagai and Oba) uses a static permittivity of 12.1 to 12.8 by axis.", "Only the nearest neighbours are listed, so longer bonds may be left out.", "The remaining notes are on the crystal's structure and ground state.", "The gap in r²SCAN is typically 20 to 30% too narrow, by our tests."], "caution": "Some of these results are doubtful; see the notes after them.", "structure": {"cell": {"a": 12.007, "b": 5.73, "c": 5.77, "beta": 118.15}, "sites": [["Cd", "4c", 0.1289, 0, 0.8713], ["Si", "4c", 0.1271, 0.4871, 0.3822], ["As", "2a", 0, 0.7016, 0], ["P", "2b", 0, 0.2861, 0.5], ["P", "4c", 0.2497, 0.2394, 0.2969]], "relaxed_in": "r²SCAN", "starting_structure": "a calculated one from the Open Quantum Materials Database"}, "values": {"host_band_gap_eV": 1.91, "stable_charges": [0, -1], "transition_levels": [{"charges": "0/-1", "above_valence_band_eV": 0.03, "below_conduction_band_eV": 1.88, "kind": "shallow acceptor"}], "formation_energy_with_fermi_level_at_valence_band_top_eV": {"0": 1.14, "-1": 1.17}, "formation_energy_with_fermi_level_in_mid_gap_eV": 0.21, "growth_for_these_energies": {"favours_the_defect": "most", "chemical_potentials_from_elements_at_0_K_eV": {"Li": -1.23, "Cd": -0.48}, "in_equilibrium_with": ["solid CdSiAs₂ from the Materials Project", "solid CdSiP₂ from the Materials Project", "solid SiAs₂ from the Materials Project", "solid Li₂SiP₂ from OQMD"]}}, "ground_state": {"method": "r²SCAN", "program": "our DFT code", "energy_above_hull_meV_per_atom": 3, "magnetic_order": "none"}, "notes_on_the_results": {"notes": ["Aligned by the mean electrostatic potential, HSE06's valence-band top lies 0.27 eV below r²SCAN's, and its conduction-band bottom 0.10 eV above r²SCAN's, whose gap is 1.53 eV with the supercell's settings. Unless it is said below, a deep level stays put while those edges move, so its depth changes by that edge's shift.", "The level (0/−1) is shallow: no deeper state of its hole was found by a search that began in PBEsol, and a hydrogen-like model with a calculated band mass of 0.32 free-electron masses binds it by roughly 0.028 eV.", "At a charge of −1, it has 3 P at 2.46 to 2.49 Å and 1 As at 2.54 Å, where Cd had 3 P at 2.57 Å and 1 As at 2.64 Å.", "These energies put the crystal 3 meV per atom above its competing phases of other formulas, which is within the functional's error, so it is taken as level with them, which narrows the chemical potentials' range or fixes them.", "With the Fermi level at the valence-band top, the formation energy is 2.01 eV at a charge of +1. By these runs that charge is never stable, and in a larger cell the defect may not keep it.", "With the Fermi level less than 0.74 eV below the conduction-band bottom its energy is below zero, so it would form until it had pushed the Fermi level back."]}, "run_times": {"this_property": ["Our DFT code, r²SCAN single point (8 atoms, 60 k-points): 8 s on 4 vCPUs (AMD EPYC).", "Our DFT code, HSE06 single point with band energies (8 atoms, 60 k-points, bands at 5 k-points): 96 s on 16 vCPUs (AMD EPYC).", "Our DFT code, r²SCAN single point with band energies (8 atoms, 5×5×5 k-mesh, bands at 4 k-points): 11 s on 4 vCPUs (AMD EPYC).", "Our DFT code, r²SCAN DFPT Γ-point phonons, permittivity and Born charges with their ground state (8 atoms, 96 k-points, further k-points of its own for the field's response): 45 s on 16 vCPUs (AMD EPYC).", "pydefect, finite-size charge corrections, 9 runs: 1 to 2 s each on 4 vCPUs, summing to 17 s.", "Its runs, timed or not, include those on the perfect crystal, and any on an element, but not those behind its hull of competing phases."]}}